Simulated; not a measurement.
{"formula": "La5Si2B8", "space_group": "P4/mbm", "property": "electric field gradients and quadrupole couplings", "method": {"name": "r²SCAN", "program": "dft", "known_error": "In our tests on 74 crystals, 83 quadrupole couplings of various elements lay typically 10% from the measured ones, and within 25% four times in five, though small ones can be far off."}, "notes": ["The gradients are for atoms at rest. Vzz is the tensor's principal value of largest size. A coupling is the size of eQVzz/h, for the isotope's tabulated quadrupole moment Q (Stone, IAEA, INDC(NDS)-0833, 2021). A site's number counts its element's sites in the structure's order."], "caution": "Some of these results are doubtful; see the notes after them.", "values": {"sites": {"La1": {"Vzz_1e21_V_per_m2": null}, "La2": {"Vzz_1e21_V_per_m2": -4.21, "asymmetry": 0.8, "isotope": "139La", "quadrupole_coupling_size_MHz": 21.0, "highest_NQR_line_MHz": 4.19}, "Si": {"Vzz_1e21_V_per_m2": 1.12, "asymmetry": 0.3}, "B1": {"Vzz_1e21_V_per_m2": -0.42, "asymmetry": 0.0, "Vzz_axis": "along c", "isotope": "11B", "quadrupole_coupling_size_MHz": 0.411, "highest_NQR_line_MHz": 0.205}, "B2": {"Vzz_1e21_V_per_m2": -0.41, "asymmetry": 0.54, "Vzz_axis": "at right angles to c", "isotope": "11B", "quadrupole_coupling_size_MHz": 0.4, "highest_NQR_line_MHz": 0.209}, "B3": {"Vzz_1e21_V_per_m2": -0.53, "asymmetry": 0.74, "Vzz_axis": "at right angles to c (towards a neighbouring B)", "isotope": "11B", "quadrupole_coupling_size_MHz": 0.519, "highest_NQR_line_MHz": 0.282}}}, "structure": {"cell": {"a": 7.468, "c": 8.986}, "sites": [["La", "2a", 0, 0, 0], ["La", "8k", 0.1795, 0.6795, 0.2794], ["Si", "4g", 0.3902, 0.8902, 0], ["B", "4e", 0, 0, 0.3572], ["B", "4h", 0.4068, 0.9068, 0.5], ["B", "8j", 0.0394, 0.1698, 0.5]], "relaxed_in": "r²SCAN", "starting_structure": "a guess, made by putting other elements into another crystal's structure, and relaxing or resizing it with learned potentials"}, "ground_state": {"method": "r²SCAN", "program": "dft", "energy_above_hull_meV_per_atom": 54, "magnetic_order": "none"}, "notes_on_the_results": {"notes": ["In 10²¹ V/m², Vzz comes out as +0.81 (asymmetry 0.00) at La1. That isn't given as a value, since it changes much with the k-points.", "By Löwdin's projections, B1's p orbital along the axis of Vzz holds 0.93 electrons, and the two across it 0.76 each on average; B2's p orbital along the axis of Vzz holds 0.85 electrons, and the two across it 0.84 each on average; B3's p orbital along the axis of Vzz holds 0.85 electrons, and the two across it 0.78 each on average. These counts move charge from anions to cations, so they compare only between sites with like neighbours, and to about 0.03 electron. In our tests an imbalance of under 0.2 electron followed the gradient poorly.", "At La2 and Si, a coarser mesh of k-points may change the gradient by up to a quarter, or by 0.04 × 10²¹ V/m² where it is small."]}, "run_times": {"this_property": ["r²SCAN single point with electric field gradients, 2 runs (30 atoms): 8 s (96 k-points) and 14 s (192 k-points) on 16 vCPUs (AMD EPYC).", "r²SCAN single point (30 atoms, 192 k-points): 30 s on 16 vCPUs (Intel Xeon).", "Together these used 14 vCPU-minutes."]}}